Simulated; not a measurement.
{"fragment": "CH2C(O)CHC(CH2)O", "formula": "C5H5O2", "face": "Ir(100)", "about": "Part of a network of reactions for the thermal atomic layer deposition of Ir on itself. The slab was cut from the crystal at rev-vdW-DF2's lattice (a = 3.859 Å), and is 7.7 Å thick, with its lowest 60% of atoms held. In rev-vdW-DF2 its surface energy is 22% above that of the lowest face that was tried, (111). In rev-vdW-DF2's tests of this slab with Cl, CO and an adatom, a finer k-mesh than the energies' moved an energy of adsorption by up to 0.009 eV (0.5%), a wider cell (where the site was the same) by 0.02 eV (0.9%), and more held layers by 0.06 eV (3.3%), where the percentages are of those energies' mean size. This face is as it was cut. A real clean Ir(100) takes on a denser, nearly hexagonal top layer, which many adsorbates undo, and which wasn't calculated.", "method": "Plane-wave PAW DFT. rev-vdW-DF2 made the structures and vibrations, from starts that learned potentials proposed, and r²SCAN+rVV10, optB88-vdW and RPBE are single points on those structures. optB88-vdW is close kin to rev-vdW-DF2, so their agreement shows little, and RPBE has no dispersion, so it binds large fragments too weakly. A star marks what is adsorbed. Each fragment is alone in its cell on a clean face, where a film that grows is crowded and rough. Energies are electronic, with no zero-point energy unless they say so. The slab is Ir80, with its lowest 48 atoms held, in a cell of 1.19 nm² by 22.5 Å, with a dipole correction. Its k-mesh is 2×2 shifted for structures and 3×3 shifted for energies, which are extrapolated from a Gaussian smearing of 0.2 eV. Each energy had a search for lower electronic states. rev-vdW-DF2's also tested for a magnet, and the other methods have spin only where it found one. Free molecules and solids were relaxed in rev-vdW-DF2 too, in cells and meshes of their own, and each method has one cutoff for them and the slab. Atoms count as bonded within 1.22 times the sum of their covalent radii plus 0.1 Å, and hollows of different stacking aren't told apart. Wavenumbers are with the slab held still, so by the reduced mass the stretch of a bond to one of its atoms is too low, by up to about half where that atom is much the lighter.", "search": "The learned potential PET-MAD relaxed 112 starts, which were made by docking it at random sites. It then tried 96 changes to the lowest. Another learned potential relaxed 144 more starts. DFT relaxed 2 of the proposed structures.", "known_errors": ["Against 9 binding energies of H, O and small molecules on Ru, Rh and Ir, derived from measurements, the mean absolute error was 0.33 eV (29% of the mean size) in rev-vdW-DF2, 0.49 (43%) in r²SCAN+rVV10, 0.33 (29%) in optB88-vdW and 0.29 (25%) in RPBE. In rev-vdW-DF2, all of them were too strong. RPBE's error is mostly that of NH₃ and two alkanes, which it binds too weakly or not at all. In rev-vdW-DF2, 7 differences between them of over 0.2 eV (0.61 on average) were 25% off, and 100% had the right sign. So rev-vdW-DF2 missed our pass mark (0.2 eV and 25%, with differences under 50% off and 85% right in sign). Trends between faces are barely tested. No measured case had a halogen, a precursor or a large ligand, or was on Mo or a compound.", "A random 75 early fragments were searched again, about three times as hard and from another seed. In rev-vdW-DF2 that found a state over 0.1 eV lower (3% of a mean formation energy) in 6 of them, by at most 0.8 eV. The larger ones among them had had about 50 to 65 starts on PET-MAD, where later ones have 112."], "first_starts_that_became_something_else_on_PET-MAD": {"cyclo[C(O)CH(C(CH2)(O))CH2]*": 3, "CH2C(O)CHC(CH)O* + H*": 2, "CH2C(O)CHCH2CO*": 1, "cyclo[C(O)CH2CH2C(O)CH]*": 1}, "formation_energy_eV": {"reaction": "5 CH4(g) + 2 H2O(g) → CH2C(O)CHC(CH2)O* + 9.5 H2(g)", "rev-vdW-DF2": 3.82, "r²SCAN+rVV10": 4.05, "optB88-vdW": 3.8, "RPBE": 6.58, "range": "2.78 eV, 61% of their mean size (0.25 eV without RPBE)", "signs": "agree"}, "in_rev-vdW-DF2": {"bonded": "C to 1 Ir (×3); O to 2 Ir (×2)", "bonds_to_the_slab_Å": {"C1–Ir(s)": [2.15], "O5–Ir(s)": [2.19, 2.2], "C6–Ir(s)": [2.14], "C9–Ir(s)": [2.15], "O12–Ir(s)": [2.19, 2.2]}, "own_bonds_Å": {"C1–C4": 1.45, "C4–O5": 1.34, "C4–C6": 1.46, "C6–C8": 1.46, "C8–C9": 1.45, "C8–O12": 1.34}, "bader_charge_e": -0.87, "bader_charges_e": {"C1": -0.1, "C4": 0.58, "O5": -1.01, "C6": -0.1, "C8": 0.58, "C9": -0.1, "O12": -1.01}, "work_function_eV": {"clean": 5.81, "with_it": 4.93}, "d_band_centre_of_the_bonded_atoms_when_clean_eV": -2.02, "largest_move_of_a_slab_atom_Å": 0.12, "wavenumbers_cm-1": "130 176 191 259 269 289 382 397 423 426 452 525 560 594 654 745 748 819 861 885 956 963 980 1008 1140 1234 1257 1267 1383 1411 1415 3005 3006 3056 3082 3083", "poses_and_their_eV_above_it_on_the_structures_mesh": [["C to 1 Ir (×3); O to 2 Ir (×2)", 0.0], ["C to 1 Ir (×3); O to 2 Ir; C to 2 Ir; H to 1 Ir; O to 1 Ir", 0.46]], "structure_Å": "C1 0.00 0.00 2.19; H2 0.61 0.84 2.54; H3 -0.96 -0.11 2.71; C4 0.74 -1.23 1.98; O5 2.04 -1.13 1.68; C6 0.10 -2.53 2.14; H7 -0.83 -2.53 2.71; C8 0.74 -3.84 1.98; C9 -0.01 -5.07 2.19; H10 0.60 -5.90 2.55; H11 -0.97 -4.95 2.71; O12 2.04 -3.94 1.68; Ir(s) -0.33 0.23 0.08; Ir(s) 2.48 0.29 0.06; Ir(s) 2.53 -2.54 0.08; Ir(s) -0.36 -2.54 0.05; Ir(s) -0.33 -5.31 0.08; Ir(s) 2.48 -5.36 0.06"}, "run_times": ["a search for a fragment's poses with the learned potential PET-MAD (92 atoms): 756 s on 16 vCPUs (AMD EPYC).", "relaxations with a learned potential, and not DFT (92 atoms): 31 s on one shared H100.", "rev-vdW-DF2 relaxation of a slab, 3 runs (80 to 92 atoms): 58 to 126 s each on 16 vCPUs (AMD EPYC, Intel Xeon).", "rev-vdW-DF2 single point on a slab, with a search for lower electronic states, 3 runs (80 to 92 atoms): 42 to 414 s each on 16 vCPUs (AMD EPYC).", "r²SCAN+rVV10 single point on a slab, with a search for lower electronic states, 2 runs (80 to 92 atoms): 184 to 385 s each on 16 vCPUs (AMD EPYC, Intel Xeon).", "optB88-vdW single point on a slab, with a search for lower electronic states, 2 runs (80 to 92 atoms): 99 to 118 s each on 16 vCPUs (Intel Xeon).", "RPBE single point on a slab, with a search for lower electronic states, 2 runs (80 to 92 atoms): 84 to 160 s each on 16 vCPUs (Intel Xeon).", "rev-vdW-DF2 force constants of an adsorbate by finite differences in the DFT code, 2 runs (92 atoms): 619 to 900 s each on 16 vCPUs (AMD EPYC, Intel Xeon)."]}